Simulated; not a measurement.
{"formula": "Ba2ZnMoN4", "space_group": "Pmmn", "property": "phonon spectrum", "method": {"name": "harmonic phonons by finite displacements in r²SCAN", "program": "Our DFT code for the forces and phonopy 4.13 for the interpolation, with our own scripts for the force constants and sums", "known_error": "In our tests of r²SCAN, 11 of 136 crystals with a measured structure had an imaginary mode, and in 7 crystals whose lowest mode was at 20i to 73i cm⁻¹, VASP's lay within 9 cm⁻¹ of it."}, "notes": ["The force constants are from frozen waves at 8 distinct wavevectors, on a superlattice that is at least 11 Å across.", "The LO–TO splitting is from Born charges and ε∞ found by perturbation theory in our DFT code with r²SCAN.", "The optical frequencies at Γ are without the shift of the longitudinal modes.", "The zone's boundary is listed only where a wave doubles the cell.", "The dispersion's lines are in the reciprocal axes of the conventional cell, and run from Γ up to the wave that doubles the primitive cell. A point with * is interpolated, which is least sure for the lowest branches, and can make a real mode imaginary. At ζ = 0 the longitudinal modes have their shift for that direction.", "A negative frequency is an imaginary one.", "Wavevectors q are in the reciprocal axes of the conventional cell.", "The remaining notes are on the crystal's structure and ground state.", "The gap in r²SCAN is typically 20 to 30% too narrow, by our tests."], "caution": "Some of these results are doubtful; see the notes after them.", "values": {"has_imaginary_modes": true, "most_imaginary_frequency_cm-1": -36, "most_imaginary_at": "q = (0, 0, 1/2)", "highest_frequency_cm-1": 924, "optical_frequencies_at_gamma_cm-1": [78, 81, 87, 87, 87, 107, 108, 119, 121, 122, 126, 147, 151, 159, 161, 168, 178, 181, 200, 211, 212, 216, 221, 233, 244, 290, 305, 333, 339, 348, 382, 382, 388, 413, 422, 424, 453, 622, 663, 705, 745, 748, 763, 900, 913], "highest_longitudinal_frequency_at_gamma_cm-1": 924, "frequencies_at_zone_boundary_cm-1": {"q = (0, 0, 1/2)": [-36, 51, 52, 78, 82, 83, 89, 96, 111, 114, 119, 124, 129, 131, 139, 144, 149, 165, 167, 181, 185, 192, 195, 214, 217, 231, 236, 250, 251, 309, 331, 341, 354, 378, 390, 404, 415, 430, 454, 456, 622, 651, 732, 748, 761, 768, 900, 922], "q = (0, 1/2, 0)": [44, 44, 58, 58, 89, 89, 101, 101, 108, 108, 120, 120, 134, 134, 145, 145, 156, 156, 193, 193, 199, 199, 202, 202, 212, 212, 243, 243, 307, 307, 338, 338, 364, 364, 401, 401, 417, 417, 429, 429, 678, 678, 747, 747, 755, 755, 906, 906], "q = (1/2, 0, 1/2)": [65, 65, 76, 76, 87, 87, 90, 90, 112, 112, 114, 114, 134, 134, 142, 142, 167, 167, 175, 175, 210, 210, 217, 217, 224, 224, 264, 264, 282, 282, 354, 354, 358, 358, 386, 386, 412, 412, 441, 441, 632, 632, 721, 721, 831, 831, 891, 891], "q = (1/2, 0, 0)": [66, 66, 75, 75, 76, 76, 99, 99, 110, 110, 116, 116, 133, 133, 141, 141, 165, 165, 174, 174, 209, 209, 222, 222, 228, 228, 259, 259, 299, 299, 345, 345, 370, 370, 395, 395, 408, 408, 433, 433, 638, 638, 700, 700, 843, 843, 893, 893], "q = (0, 1/2, 1/2)": [68, 68, 74, 74, 85, 85, 97, 97, 108, 108, 118, 118, 137, 137, 147, 147, 156, 156, 184, 184, 185, 185, 211, 211, 214, 214, 237, 237, 279, 279, 343, 343, 362, 362, 399, 399, 428, 428, 447, 447, 661, 661, 743, 743, 755, 755, 909, 909], "q = (1/2, 1/2, 0)": [79, 79, 81, 81, 88, 88, 90, 90, 113, 113, 119, 119, 146, 146, 152, 152, 165, 165, 171, 171, 208, 208, 209, 209, 241, 241, 248, 248, 278, 278, 369, 369, 380, 380, 401, 401, 404, 404, 421, 421, 666, 666, 678, 678, 841, 841, 889, 889], "q = (1/2, 1/2, 1/2)": [84, 84, 88, 88, 93, 93, 99, 99, 111, 111, 116, 116, 136, 136, 147, 147, 168, 168, 171, 171, 206, 206, 207, 207, 241, 241, 256, 256, 274, 274, 354, 354, 363, 363, 384, 384, 423, 423, 425, 425, 674, 674, 692, 692, 831, 831, 888, 888]}, "dispersion_cm-1": {"(ζ, 0, 0)": {"ζ = 0": [0, 0, 0, 78, 81, 87, 87, 87, 107, 109, 119, 122, 126, 139, 147, 151, 159, 161, 168, 178, 186, 200, 211, 216, 221, 233, 244, 259, 290, 305, 333, 348, 367, 382, 382, 388, 413, 422, 424, 453, 622, 663, 705, 745, 748, 846, 900, 913], "ζ = 1/4*": [39, 39, 72, 75, 80, 84, 93, 97, 100, 105, 117, 120, 130, 137, 138, 154, 158, 170, 174, 176, 202, 204, 209, 216, 221, 229, 256, 257, 291, 305, 345, 350, 354, 378, 393, 403, 404, 418, 419, 446, 625, 655, 701, 713, 797, 853, 894, 907], "ζ = 1/2": [66, 66, 75, 75, 76, 76, 99, 99, 110, 110, 116, 116, 133, 133, 141, 141, 165, 165, 174, 174, 209, 209, 222, 222, 228, 228, 259, 259, 299, 299, 345, 345, 370, 370, 395, 395, 408, 408, 433, 433, 638, 638, 700, 700, 843, 843, 893, 893]}, "(0, ζ, 0)": {"ζ = 0": [0, 0, 0, 78, 81, 87, 87, 87, 107, 109, 119, 121, 122, 126, 147, 151, 159, 161, 178, 181, 200, 211, 211, 216, 221, 228, 233, 244, 290, 308, 333, 339, 348, 382, 388, 389, 413, 422, 424, 453, 663, 705, 745, 745, 748, 763, 900, 913], "ζ = 1/6*": [-11, 22, 39, 76, 81, 87, 88, 88, 108, 108, 123, 126, 126, 128, 141, 148, 158, 160, 180, 183, 200, 209, 211, 214, 219, 225, 235, 243, 294, 309, 336, 339, 349, 380, 391, 394, 408, 422, 426, 449, 664, 700, 745, 745, 749, 762, 901, 912], "ζ = 1/4*": [-5, 32, 57, 73, 74, 88, 88, 95, 108, 109, 125, 127, 132, 133, 135, 145, 158, 159, 181, 185, 200, 207, 211, 211, 215, 221, 238, 243, 298, 309, 337, 338, 351, 377, 395, 398, 405, 422, 427, 445, 666, 696, 745, 746, 750, 760, 902, 911], "ζ = 1/2": [44, 44, 58, 58, 89, 89, 101, 101, 108, 108, 120, 120, 134, 134, 145, 145, 156, 156, 193, 193, 199, 199, 202, 202, 212, 212, 243, 243, 307, 307, 338, 338, 364, 364, 401, 401, 417, 417, 429, 429, 678, 678, 747, 747, 755, 755, 906, 906]}, "(0, 0, ζ)": {"ζ = 0": [0, 0, 0, 78, 81, 87, 87, 87, 107, 109, 119, 121, 122, 126, 147, 151, 161, 168, 168, 178, 181, 200, 211, 216, 221, 233, 244, 246, 290, 305, 333, 339, 348, 382, 382, 388, 422, 424, 452, 456, 622, 663, 705, 748, 763, 784, 900, 924], "ζ = 1/4*": [-26, 34, 67, 70, 79, 84, 86, 86, 102, 117, 119, 122, 123, 125, 145, 150, 159, 166, 167, 180, 181, 198, 203, 214, 214, 239, 240, 245, 266, 309, 334, 337, 352, 380, 386, 394, 421, 441, 441, 455, 621, 658, 717, 748, 762, 778, 900, 923], "ζ = 1/2": [-36, 51, 52, 78, 82, 83, 89, 96, 111, 114, 119, 124, 129, 131, 139, 144, 149, 165, 167, 181, 185, 192, 195, 214, 217, 231, 236, 250, 251, 309, 331, 341, 354, 378, 390, 404, 415, 430, 454, 456, 622, 651, 732, 748, 761, 768, 900, 922]}}, "density_of_states": {"bin_width_cm-1": 50, "percent_of_modes": [1, 15, 16, 11, 14, 5, 3, 9, 9, 0, 0, 0, 1, 4, 3, 2, 2, 2, 2], "percent_imaginary": 0.1}, "mean_frequency_cm-1": null, "zero_point_energy_meV_per_atom": null, "vibrational_entropy_J_per_K_mol_atoms": null, "isochoric_heat_capacity_J_per_K_mol_atoms": null}, "structure": {"origin_choice": 2, "cell": {"a": 6, "b": 7.089, "c": 6.535}, "sites": [["Ba", "4e", 0.25, 0.5018, 0.2431], ["Zn", "2a", 0.25, 0.25, 0.6925], ["Mo", "2b", 0.25, 0.75, 0.6832], ["N", "4e", 0.25, 0.5206, 0.8311], ["N", "4f", 0.5054, 0.25, 0.4866]], "relaxed_in": "r²SCAN", "starting_structure": "a calculated one from the Alexandria database"}, "ground_state": {"method": "r²SCAN", "program": "our DFT code", "energy_above_hull_meV_per_atom": 23, "magnetic_order": "none"}, "notes_on_the_results": {"notes": ["There are imaginary modes at 1 of the 8 wavevectors that were calculated. The lowest calculated mode is 36i cm⁻¹ at q = (0, 0, 1/2). It has 51% of its kinetic energy on Ba, 23% on Mo, 14% on N and 12% on Zn, and moves the atoms mostly along b. So the crystal would distort at 0 K, unless zero-point motion prevents it. Heat can make such a structure stable, which harmonic phonons can't show.", "The sums over the modes don't count as values, since they need every mode to be real. With every imaginary mode, which is 0.1% of all, taken as a real one of the same size, the sums over the zone give a mean frequency of 307 cm⁻¹, a zero-point energy of 57.1 meV per atom, and at 298 K an entropy of 25.3 and a heat capacity of 20.2 J/(K·mol of atoms). The lowest gap in the spectrum runs from 309 to 331 cm⁻¹."]}, "run_times": {"this_property": ["Our DFT code, r²SCAN single point (16 atoms, 128 k-points): 28 s on 4 vCPUs (Intel Xeon).", "Our DFT code, r²SCAN single point, 66 runs: from 14 s (16 atoms, 128 k-points) to 83 s (32 atoms, 64 k-points) on 16 vCPUs (Intel Xeon), summing to 39 min.", "Our DFT code, r²SCAN DFPT permittivity and Born charges with their ground state (16 atoms, 96 k-points, further k-points of its own for the field's response): 27 s on 16 vCPUs (Intel Xeon).", "phonopy, phonon spectrum and thermal properties from given force constants (16 atoms): 5 s on 4 vCPUs (Intel Xeon).", "phonopy, phonon density of states from given force constants (16 atoms): 2 s on 4 vCPUs (Intel Xeon).", "phonopy, phonon dispersion from given force constants (16 atoms): 2 s on 4 vCPUs (Intel Xeon).", "Together these used 11 vCPU-hours."]}}